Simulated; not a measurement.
{"formula": "YSiB", "space_group": "P-6m2", "property": "optical response and colour of a metal", "method": {"name": "r²SCAN", "program": "dft", "known_error": "In our tests on 21 metals, its reflectance near 633 nm missed the measured one by 4 percentage points in the median, but by 19 to 28 in copper, TiN and AuAl₂, and in an earlier test by 38 in VN."}, "notes": ["The spectrum is that of independent particles, without local fields or spin–orbit coupling. The free electrons' damping isn't calculated, but taken as 0.1 eV. The transitions between bands are smeared by 0.1 eV, and their lifetimes, which would smooth peaks and dips, are left out.", "A reflectance is a flat surface's at normal incidence, and the colour is that of its mirror reflection in daylight. They and ε are means over polarisations. The film is free-standing and has that mean ε, and the sunlight is AM1.5G. The sphere is far smaller than the wavelength, and a value for a range is a mean over photon energy. The dip is the lowest clear local minimum from 390 to 750 nm, and its place is only rough.", "The lowest plasmon is taken as the first energy at which ε₁ rises through zero with an ε₂ under 2, or under 5 if that zero is sharp. The strongest peak of energy loss can lie far higher. Over 8 eV ε₁ often grazes zero, so the plasmon can be many eV wide, and another zero could have counted. Its energy hasn't been tested against measurement."], "values": {"unscreened_plasma_energy_of_free_electrons_eV": 3.64, "least_unscreened_plasma_energy_over_polarisations_eV": 3.53, "polarisation_of_plasmon_and_onset": "none, as they are those of the mean ε", "lowest_plasmon_eV": 17.29, "interband_onset_eV": null, "reflectance_percent": {"450 nm": 51, "550 nm": 55, "633 nm": 52, "650 nm": 53}, "permittivity_at_633_nm": {"ε1": 3.1, "ε2": 21}, "dip_in_reflectance": {"wavelength_nm": 610, "reflectance_percent": 52}, "interband_ε2": {"0.5 eV": 7.5, "0.75 eV": 40, "1 eV": 33, "1.25 eV": 28, "1.5 eV": 25, "2 eV": 21, "3 eV": 11, "5 eV": 11}, "colour_CIELAB": {"L*": 79, "a*": -4, "b*": 3, "C*": 5}, "sunlight_absorbed_by_an_opaque_piece_percent": 45, "daylight_through_a_10_nm_film_percent": 21, "width_of_hyperbolic_range_eV": 0.0, "absorption_of_a_small_sphere_in_water_um2_per_um3": {"400 to 700 nm": 16, "700 to 1350 nm": 4.8}, "mean_interband_ε2_from_800_to_2500_nm": 29}, "structure": {"cell": {"a": 3.555, "c": 4.136}, "sites": [["Y", "1a", 0, 0, 0], ["Si", "1d", "1/3", "2/3", 0.5], ["B", "1f", "2/3", "1/3", 0.5]], "relaxed_in": "r²SCAN", "starting_structure": "a calculated one, made by putting other elements into a structure from the Materials Project or the Crystallography Open Database and relaxing it with the learned potential PET-OMat"}, "ground_state": {"method": "r²SCAN", "program": "dft", "energy_above_hull_meV_per_atom": 27, "magnetic_order": "none"}, "notes_on_the_results": {"notes": ["The free electrons' plasma energy is 3.64 eV (3.7 across c and 3.5 along c). The mean ε₁ first rises through zero at 0.50 eV, but with an ε₂ of 18 that is too damped to count as a plasmon. The lowest zero that is sharp, or has little loss, is the plasmon at 17.29 eV.", "Up to 8 eV, the mean ε₂ of the transitions between bands has local peaks of 39 at 0.8 eV and 13 at 4.6 eV. It is already over 1 at 0.3 eV, the lowest energy that is looked at, so no onset is given. A clear window, in which it stays under 1 just above the plasmon, is looked for only where the plasmon lies under 5 eV.", "Between 0.5 and 5 eV, a small sphere of it in water absorbs with its most prominent peak at 3.28 eV, where its cross-section for each volume is 42 μm² per μm³ and ε is −3.4 + 6.1i for the polarisation that absorbs most. The sphere's plasmon needs ε₁ near −3.5 and a small ε₂.", "From 4.71 eV to 6.82 eV, ε₁ is negative for one polarisation and positive for another, and that is the widest of several such stretches. But to count as hyperbolic it has to be larger in size than ε₂ in both, and no such range is 0.05 eV wide. Within that stretch it comes nearest at 6.19 eV, where ε is −3.5 + 9.0i across c and 3.9 + 9.8i along c."]}, "run_times": {"this_property": ["r²SCAN single point with independent-particle optics (3 atoms, 1,584 k-points, 30 bands, k·p interpolation between the k-points): 17 s on 4 vCPUs (AMD EPYC)."]}}